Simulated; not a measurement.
{"series": "Hf0.5Zr0.5O2 with 2n Gd on cation sites and n anion vacancies, in a cell of 32 formula units, as a (111) film at -2% strain", "what_changes": "the number n", "about": "These values are gathered from the members' own records, and the series may have further members that aren't given here. A pair of members is compared in the methods that have both. The methods disagree on it if two put it in opposite orders, each by more than any stated margin, and it's otherwise too close to tell if one is within that margin. Signs are counted likewise. A percentage is null where the mean size is within the margin. Agreement between methods doesn't show that they're right.", "quantities": [{"quantity": "the tetragonal (P4₂/nmc) phase's energy over that of the polar phase in the film's named orientation, in meV per formula unit"}, {"quantity": "the best-oriented polar phase's energy over that of the polar phase in the film's named orientation, in meV per formula unit"}, {"quantity": "the polar phase's gap, in eV", "methods_and_checks": ["DFT, from structures that the learned potential PET-MAD proposed. Each semilocal functional has its own relaxations, and any other method is a single point on those of r²SCAN+rVV10. A film is a bulk cell, strained from its own composition's stress-free polar phase. The gap counts a defect's level. The nearest checks against measurements follow. The HSE06 gap, against a film of Hf0.5Zr0.5O2: 6% too high on 1 value (mark 10%). This met our marks."], "agreement": {"margin": 0.03, "all methods": {"on_each_pair's_order": {"agree": 3, "disagree": 0}}, "r²SCAN against r²SCAN+rVV10": {"on_each_pair's_order": {"agree": 3, "disagree": 0}, "mean_difference": 0.04, "mean_absolute_difference_as_percent_of_the_mean_size": 1.3}, "PBEsol against r²SCAN+rVV10": {"on_each_pair's_order": {"agree": 3, "disagree": 0}, "mean_difference": -0.467, "mean_absolute_difference_as_percent_of_the_mean_size": 11.2}, "LDA against r²SCAN+rVV10": {"on_each_pair's_order": {"agree": 3, "disagree": 0}, "mean_difference": -0.48, "mean_absolute_difference_as_percent_of_the_mean_size": 11.5}, "HSE06 against r²SCAN+rVV10": {"on_each_pair's_order": {"agree": 3, "disagree": 0}, "mean_difference": 1.12, "mean_absolute_difference_as_percent_of_the_mean_size": 26.9}}}, {"quantity": "the barrier to uniform reversal by the tetragonal structure, in meV per formula unit"}, {"quantity": "the barrier to uniform reversal across the cation planes, in meV per formula unit"}, {"quantity": "the barrier on the lowest free path found, in meV per formula unit"}, {"quantity": "the polarisation that reverses by the tetragonal structure, in μC/cm²", "methods_and_checks": ["DFT, from structures that the learned potential PET-MAD proposed. Each semilocal functional has its own relaxations, and any other method is a single point on those of r²SCAN+rVV10. A film is a bulk cell, strained from its own composition's stress-free polar phase. The nearest checks against measurements follow, for r²SCAN+rVV10. The polarisation by the tetragonal route, against spontaneous ones inferred from Y-doped HfO2 films: 12% off on 3 values (mark 20%). This met our marks. That polarisation, against √3 times the remanent one of (111) HfO2 films with Ce, Y or Zr: 2.1 times as large on 5 values (mark 20%); the changes are 46% off; 2 of 2 go the right way. This missed our marks. A remanent value counts only the part of a film that is polar and switches."], "agreement": {"margin": 0.3, "all methods": {"on_each_pair's_order": {"agree": 1, "disagree": 0}}, "r²SCAN against r²SCAN+rVV10": {"on_each_pair's_order": {"agree": 1, "disagree": 0}, "mean_difference": -1.8, "mean_absolute_difference_as_percent_of_the_mean_size": 3.3}, "PBEsol against r²SCAN+rVV10": {"on_each_pair's_order": {"agree": 1, "disagree": 0}, "mean_difference": 0.3}, "LDA against r²SCAN+rVV10": {"on_each_pair's_order": {"agree": 1, "disagree": 0}, "mean_difference": 2.1, "mean_absolute_difference_as_percent_of_the_mean_size": 3.8}}}, {"quantity": "the polarisation that reverses across the cation planes, in μC/cm²", "methods_and_checks": ["DFT, from structures that the learned potential PET-MAD proposed. Each semilocal functional has its own relaxations, and any other method is a single point on those of r²SCAN+rVV10. A film is a bulk cell, strained from its own composition's stress-free polar phase. The nearest checks against measurements follow, for r²SCAN+rVV10. The polarisation by the tetragonal route, against spontaneous ones inferred from Y-doped HfO2 films: 12% off on 3 values (mark 20%). This met our marks. That polarisation, against √3 times the remanent one of (111) HfO2 films with Ce, Y or Zr: 2.1 times as large on 5 values (mark 20%); the changes are 46% off; 2 of 2 go the right way. This missed our marks. A remanent value counts only the part of a film that is polar and switches."], "agreement": {"margin": 0.3, "all methods": {"on_each_pair's_order": {"agree": 0, "disagree": 0, "too_close_to_tell": 1}}, "r²SCAN against r²SCAN+rVV10": {"on_each_pair's_order": {"agree": 1, "disagree": 0}, "mean_difference": 1.4, "mean_absolute_difference_as_percent_of_the_mean_size": 2.2}, "PBEsol against r²SCAN+rVV10": {"on_each_pair's_order": {"agree": 0, "disagree": 0, "too_close_to_tell": 1}, "mean_difference": 0.2, "mean_absolute_difference_as_percent_of_the_mean_size": 0.6}, "LDA against r²SCAN+rVV10": {"on_each_pair's_order": {"agree": 0, "disagree": 0, "too_close_to_tell": 1}, "mean_difference": 0.05, "mean_absolute_difference_as_percent_of_the_mean_size": 0.7}}}]}